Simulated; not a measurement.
{"material": "amorphous La₇₀Al₂₃Hf₇ oxynitride with 17% N", "family": "amorphous high-κ oxides", "design": {"base": "La", "second": "Al", "second_percent": 23, "third": "Hf", "third_percent": 7, "fourth": null, "fourth_percent": 0, "nitrogen": 17}, "nominal_atomic_percent": {"Al": 9.52, "Hf": 2.9, "La": 28.99, "N": 9.96, "O": 48.63}, "method": "One cell of this glass, which learned potentials quenched from the melt and DFT then relaxed. One cell's values scatter about the glass's. Springs kept the hot anions from pairing. So fast a quench leaves more disorder than a real glass has, and the composition may really crystallise or unmix. VASP then calculated the cells in r²SCAN+rVV10 at one k-point, without spin. A cell counts as relaxed if no force is over 0.15 eV/Å. A learned potential proposes how the ions follow a strain or a field, and directions in which it slides are pinned. That can leave one cell's modulus a fifth too high. The moduli are Voigt's averages, an upper bound. Neighbours are counted within 1.32 times the cation's usual distance to its three nearest anions, and their means are over the cations. The mean bond length averages each kind of bond's median. The formation energy is from the elements' crystals and molecules, whose runs had their own cutoff and k-meshes, with no correction. The electrons' responses are plain r²SCAN's. The spectrum is of independent electrons on a finer mesh, with the empty bands raised by HSE06's shift. Tauc's line is fitted where α is 30,000 to 200,000 per cm, and no gap is given where it ends well below the cells' lowest transitions. The index is at 633 nm, from ε∞ in a finite field, with that spectrum's dispersion.", "check_against_measurements": {"summary": "Against measurements on dense films and bulk glasses of oxides and oxynitrides, this method's mean error, and its root-mean-square error in a change, were: density 1% low and 5% (45 cases); Young's modulus 18% low and 21% (29 cases); index 1% high and 3% (34 cases); dielectric constant κ 3% low and 37% (76 cases); Tauc gap 13% low and 23% (31 cases, and 1 with no value). Over amorphous materials of all sorts, they were 1% high and 2% for 50 bond lengths, and 1% high and 13% for 53 coordination numbers. No formation energy or thermal conductivity was compared.", "properties": {"density": {"bar": "met", "least_change_taken_as_resolved": "12%"}, "Young's modulus": {"bar": "missed, with an error in a change of 21% (23% among films), against a bar of 11% and 64% for predicting no change", "least_change_taken_as_resolved": "26%"}, "refractive index": {"bar": "missed, with an error in a change of 4.1% among films, against a bar of 3.5% and 19% for predicting no change", "least_change_taken_as_resolved": "7%"}, "dielectric constant κ": {"bar": "missed, with an error in a change of 37% (45% among films), against a bar of 15% and 90% for predicting no change", "least_change_taken_as_resolved": "57%"}, "Tauc gap": {"bar": "missed, with an error in a change of 23%, against a bar of 9% and 39% for predicting no change", "least_change_taken_as_resolved": "26%"}, "mean bond length": {"bar": "missed, with an error in a change of 2.7% among films, against a bar of 2% and 22% for predicting no change", "least_change_taken_as_resolved": "4%"}, "mean coordination number": {"bar": "missed, with an error in a change of 13% (15% among films), against a bar of 10% and 69% for predicting no change", "least_change_taken_as_resolved": "17%"}}}, "known_limit": "In the comparison with measurements, five of nine films with much La or Zr had a calculated κ of 1.6 to 1.8 times the measured one, though two of LaLuO₃ had a third too little. So a rise in κ that comes from adding either may not be real.", "atoms_in_the_cell": {"Al": 9, "Hf": 3, "La": 29, "N": 10, "O": 48}, "density_g_per_cm3": 6.1, "youngs_modulus_gpa": 95.454, "mean_coordination": 5.927, "mean_bond_length_angstrom": 2.361, "formation_energy_ev_per_atom": -3.211, "bulk_modulus_gpa": 92.028, "shear_modulus_gpa": 35.962, "failures": [], "structure_from_the_learned_potential": {"cubic_cell_side_angstrom": 11.598, "positions_angstrom": {"Al": [[1.865, 1.504, 11.53], [2.335, 9.403, 5.63], [4.509, 9.958, 3.625], [1.656, 6.54, 5.843], [7.123, 10.364, 7.329], [10.973, 9.647, 2.424], [4.329, 10.235, 7.92], [2.338, 10.659, 2.528], [7.898, 5.149, 4.921]], "Hf": [[6.164, 10.136, 10.09], [5.832, 4.252, 7.69], [10.212, 1.217, 1.223]], "La": [[4.423, 4.604, 4.414], [1.63, 7.036, 2.868], [1.58, 2.822, 2.509], [5.347, 7.593, 2.016], [9.256, 7.182, 3.048], [11.381, 2.804, 9.591], [9.3, 5.253, 8.038], [7.828, 10.445, 1.023], [3.989, 7.127, 8.451], [4.554, 1.14, 5.384], [3.717, 4.841, 11.285], [11.25, 4.47, 4.872], [8.452, 2.338, 3.726], [6.479, 7.585, 6.049], [6.932, 4.482, 1.738], [7.608, 2.166, 10.707], [8.501, 1.483, 7.435], [10.439, 8.382, 6.223], [0.582, 6.666, 9.603], [7.51, 6.99, 10.706], [10.414, 4.613, 0.942], [1.465, 11.408, 8.157], [4.433, 1.376, 9.589], [2.206, 3.758, 7.506], [7.756, 10.547, 4.309], [10.153, 10.411, 9.95], [2.802, 9.574, 11.27], [11.563, 0.385, 4.999], [4.839, 1.459, 1.664]], "N": [[0.19, 2.245, 0.39], [0.038, 6.749, 4.965], [2.045, 1.498, 9.687], [6.195, 0.2, 11.301], [4.135, 10.534, 9.709], [9.138, 4.649, 3.687], [8.862, 2.857, 1.17], [5.861, 9.204, 7.966], [2.507, 0.187, 1.12], [3.478, 9.192, 2.255]], "O": [[4.988, 5.907, 6.58], [6.325, 2.494, 8.56], [8.62, 6.558, 5.766], [6.163, 2.922, 3.328], [1.93, 6.48, 7.582], [0.727, 9.961, 6.102], [3.513, 2.365, 3.635], [10.371, 5.238, 10.277], [5.689, 3.162, 0.188], [3.714, 5.777, 2.39], [2.877, 7.162, 10.492], [1.493, 4.532, 9.728], [8.189, 9.23, 10.593], [2.159, 4.904, 5.297], [5.787, 5.992, 0.29], [4.45, 3.238, 6.465], [5.748, 8.7, 11.43], [11.258, 7.963, 1.924], [2.589, 7.787, 4.991], [3.104, 10.66, 4.526], [10.343, 7.408, 8.306], [9.298, 0.634, 11.085], [8.603, 0.364, 2.558], [9.102, 3.044, 8.978], [5.605, 8.877, 4.407], [5.519, 11.383, 3.318], [3.951, 0.289, 7.427], [8.561, 6.132, 1.021], [7.497, 3.992, 6.232], [6.673, 0.065, 6.181], [4.268, 4.64, 8.967], [11.299, 4.174, 7.247], [1.369, 1.64, 6.341], [11.055, 1.889, 3.189], [7.53, 8.636, 2.433], [2.988, 2.808, 0.598], [10.744, 0.482, 8.363], [3.089, 9.25, 7.215], [9.329, 0.841, 5.375], [0.591, 4.921, 2.528], [6.985, 5.749, 8.644], [6.538, 5.904, 3.985], [0.749, 10.425, 3.157], [9.891, 9.447, 3.857], [8.222, 9.397, 6.349], [7.707, 11.216, 8.744], [0.842, 9.711, 9.879], [10.408, 10.598, 1.069]]}}, "structure_relaxed_by_dft": {"cubic_cell_side_angstrom": 11.587, "positions_angstrom": {"Al": [[1.934, 1.448, 11.524], [2.37, 9.348, 5.637], [4.502, 9.918, 3.662], [1.561, 6.464, 5.82], [7.158, 10.375, 7.361], [10.991, 9.754, 2.409], [4.395, 10.186, 7.942], [2.348, 10.666, 2.523], [7.829, 5.145, 4.976]], "Hf": [[6.164, 10.112, 10.143], [5.764, 4.267, 7.72], [10.251, 1.263, 1.228]], "La": [[4.428, 4.548, 4.41], [1.663, 7.022, 2.843], [1.591, 2.937, 2.426], [5.423, 7.553, 2.123], [9.415, 7.119, 3.04], [11.276, 2.374, 9.584], [9.372, 5.275, 7.981], [7.818, 10.354, 1.107], [3.869, 7.036, 8.418], [4.416, 1.118, 5.407], [3.927, 4.862, 11.435], [11.187, 4.386, 4.711], [8.434, 2.325, 3.745], [6.478, 7.572, 6.154], [7.124, 4.474, 1.771], [7.644, 2.118, 10.693], [8.326, 1.6, 7.373], [10.437, 8.456, 6.097], [0.467, 6.911, 9.616], [7.643, 6.944, 10.676], [10.561, 4.678, 0.45], [1.576, 11.176, 8.221], [4.408, 1.394, 9.615], [2.068, 3.608, 7.378], [7.721, 10.553, 4.332], [10.129, 10.377, 9.914], [2.945, 9.462, 11.361], [11.573, 0.449, 5.094], [4.903, 1.462, 1.686]], "N": [[0.306, 2.187, 0.458], [11.564, 6.705, 4.867], [2.031, 1.464, 9.65], [6.276, 0.2, 11.329], [4.128, 10.501, 9.724], [9.046, 4.623, 3.754], [8.965, 2.927, 1.061], [5.93, 9.199, 8.03], [2.628, 0.123, 1.066], [3.439, 9.131, 2.323]], "O": [[4.922, 5.871, 6.593], [6.289, 2.498, 8.566], [8.567, 6.536, 5.827], [6.153, 2.916, 3.355], [1.803, 6.381, 7.575], [0.78, 9.949, 6.092], [3.474, 2.355, 3.597], [9.695, 5.999, 10.191], [5.799, 3.179, 0.222], [3.686, 5.67, 2.324], [2.875, 7.055, 10.503], [0.519, 4.622, 10.033], [8.166, 9.253, 10.606], [2.101, 4.851, 5.231], [5.895, 6.001, 0.384], [4.374, 3.212, 6.476], [5.678, 8.805, 11.579], [11.384, 8.099, 1.91], [2.548, 7.717, 5.031], [3.111, 10.617, 4.562], [10.466, 7.563, 8.125], [9.64, 0.845, 10.872], [8.553, 0.44, 2.487], [9.104, 3.121, 8.98], [5.599, 8.871, 4.488], [5.516, 11.323, 3.303], [3.985, 0.247, 7.48], [8.702, 6.118, 1.114], [7.401, 3.954, 6.254], [6.642, 0.067, 6.203], [4.16, 4.572, 9.008], [11.234, 3.931, 7.018], [1.622, 1.574, 6.271], [11.073, 1.971, 3.251], [7.554, 8.565, 2.514], [3.089, 2.757, 0.514], [10.881, 0.31, 8.236], [3.144, 9.209, 7.22], [9.29, 0.878, 5.395], [0.481, 5.017, 2.293], [6.953, 5.753, 8.583], [6.473, 5.892, 4.036], [0.73, 10.645, 3.13], [9.896, 9.533, 3.813], [8.217, 9.414, 6.333], [7.775, 11.267, 8.738], [0.833, 9.533, 9.912], [10.327, 10.637, 1.038]]}}, "run_times": ["melt and quench on the learned potential PET-MAD-S 1.6 (with VASP's single points, to correct its pressure), 6 runs (99 to 104 atoms): 7,066 to 13,820 s each on 4 vCPUs (AMD EPYC).", "r²SCAN+rVV10 relaxation in VASP, 6 runs (99 to 104 atoms): 548 to 3,803 s each on 16 vCPUs (AMD EPYC, Intel Xeon).", "r²SCAN response to a field in VASP, 4 runs (99 to 104 atoms): 3,234 to 5,434 s each on 16 vCPUs (AMD EPYC, Intel Xeon).", "r²SCAN+rVV10 force constants in VASP, 4 runs (99 to 104 atoms): 1,208 to 1,688 s each on 16 vCPUs (AMD EPYC, Intel Xeon).", "r²SCAN+rVV10 elastic constants in VASP, 6 runs (99 to 104 atoms): 2,039 to 4,513 s each on 16 vCPUs (AMD EPYC, Intel Xeon).", "HSE06 levels in VASP, 4 runs (99 to 104 atoms): 453 to 599 s each on 16 vCPUs (AMD EPYC, Intel Xeon).", "r²SCAN optical spectrum in VASP, 4 runs (99 to 104 atoms): 1,643 to 2,189 s each on 16 vCPUs (AMD EPYC).", "r²SCAN response to a field in VASP (again, by damped steps, as the Born charges had missed their sum rule) (104 atoms): 8,112 s on 16 vCPUs (AMD EPYC)."]}